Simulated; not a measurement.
{"pair": "Ne–Ni", "atomic_numbers": [10, 28], "series": ["Short-range repulsion between Ne and another atom", "Short-range repulsion between Ni and another atom"], "about": "The energy of two neutral atoms as they're pushed together, over that of the separate atoms in the same method. It sets how an ion scatters and slows in plasma etching, sputtering and implantation. Each value is that of the lowest electronic state found with the nuclei at rest. A real collision can be too fast to stay in that state, and can eject electrons, and in a solid the neighbours change the last few eV.", "method": "All-electron calculations in PySCF, spin-unrestricted, with scalar relativity (spin-free X2C), Gaussian nuclei, density fitting and no spin–orbit coupling. The basis is Dyall's uncontracted all-electron triple-zeta one, to which we added even-tempered diffuse functions, and d and f functions in its gaps. It has no counterpoise correction. Of the functionals, r²SCAN is the main one, and only ωB97M-V has a term for dispersion.", "search": "At each distance r²SCAN searched the spins and the numbers of filled σ, π, δ and φ orbitals, in the like double-zeta basis, with real orbitals and the symmetry C2v. It moved one electron at a time, tried the neighbouring distances' configurations and orbitals, and tried opposite spins on the two atoms. The other methods ranked up to twelve of its configurations within 2 eV of its lowest, in that basis. Its own lowest few and each of theirs were then run in the triple-zeta basis, where each method gives its lowest. They all start from r²SCAN's orbitals, so they can miss a state that it puts higher or lacks, as where Hartree–Fock would part the two spins further, or slide into another of the same symmetry. No solution's stability was tested, so one may be a saddle point, and too high. For each free atom, up to eight within 2 eV were run in every method. A d-block atom was also run from every high-spin filling of its s and d orbitals, and of their hybrids. Under about 100 eV, Hartree–Fock then made a like search of its own for the pair, and gives the lower of its two results. MP2 and CCSD(T) weren't run on that search's states.", "correlated_methods": "CCSD(T) is unrestricted MP2 in the triple-zeta basis, plus the difference between CCSD(T) and MP2 in the double-zeta one, without its highest empty orbitals. For the pair it's the lowest over the configurations that are lowest in r²SCAN, ωB97M-V or MP2. A run with an amplitude over 0.6 has broken down, and isn't counted, for the pair or for an atom. CCSD(T) also needs the same Hartree–Fock determinant in both bases. So under 100 eV it isn't given where a jump in the difference between their MP2 correlation energies suggests otherwise, as at about 0.2% of points. MP2 and CCSD(T) correlate the outer 36 of the 38 electrons, and are given only at distances where a gap still lies between those and the rest. In MP2 tests of four heavy pairs that freeze shallow shells, that raised the repulsion by up to 4% at 20 to 110 eV, and by up to 16% at a few eV.", "formulas": "ZBL, Kr–C and Molière aren't calculations of this pair. They're the general screened Coulomb formulas that simulators of sputtering and implantation use, with the last two on Firsov's screening length, as in SDTrimSP's manual (Mutzke et al., report IPP 2019-02).", "numerical_checks": "A sample of 89 pairs was searched again, about twice as widely. Atoms with open d shells are the hardest to search, and there is one such atom in 39 of those pairs, and two in 14. Of the sample's 1845 distances, the second search was over 0.05 eV lower at 5 (at worst by 0.08 eV, for Mg–La at 2.2 Å, or 4% of its energy of 2.11 eV), and the first at 4 (at worst by 0.12 eV, for Br–Zr at 2 Å, or 7.1% of its energy of -1.67 eV). At 24 test geometries of 12 pairs, a much finer grid, exact integrals on the same density, and dropping fewer nearly dependent functions each moved r²SCAN's repulsion by at most 0.004 eV, and at most 0.7%.", "lab_check": "This sort of pair hasn't been checked against measurements, which we have only for pairs of noble gases. Pairs of noble gases missed our check against 26 curves of 14 pairs, which were fitted to the scattering of fast beams between 1954 and 1974, and mostly come from one review (Leonas, Sov. Phys. Usp. 15, 266 (1973)). At the middles of those curves, from 0.4 to 78 eV, r²SCAN's closest approach is off by a mean 5.4% (the mark was 5%, the signed mean is +3.7% and the worst 13%), CCSD(T)'s by 5.4% and the ZBL formula's by 9.7%. In its changes between pairs, of a mean 0.61 Å, r²SCAN is off by 21% (the mark was a third), with the right sign in 219 of the 222 over 0.1 Å.", "doubts": ["Some of these results are doubtful; see the notes after them."], "free_atoms_in_r²SCAN": {"Ne": {"spin": 0, "highest_filled_level_eV": -13.97}, "Ni": {"spin": 2, "highest_filled_level_eV": -5.02}}, "energies_eV": [{"distance_Å": 0.15, "r²SCAN": 9541.6, "LDA": 9531.4, "PBE0": 9540.1, "ωB97M-V": 9543.2, "Hartree–Fock": 9543.7, "MP2": 9542.8, "CCSD(T)": 9541.4, "ZBL": 9558.2, "Kr–C": 9717.2, "Molière": 9317.5}, {"distance_Å": 0.2, "r²SCAN": 5417.4, "LDA": 5408.8, "PBE0": 5415.9, "ωB97M-V": 5418.4, "Hartree–Fock": 5416.9, "MP2": 5417.2, "CCSD(T)": 5415.7, "ZBL": 5524.2, "Kr–C": 5670.0, "Molière": 5470.2}, {"distance_Å": 0.25, "r²SCAN": 3403.1, "LDA": 3395.1, "PBE0": 3401.5, "ωB97M-V": 3404.0, "Hartree–Fock": 3402.3, "MP2": 3403.0, "CCSD(T)": 3401.5, "ZBL": 3465.7, "Kr–C": 3606.7, "Molière": 3527.0}, {"distance_Å": 0.3, "r²SCAN": 2300.0, "LDA": 2292.9, "PBE0": 2299.0, "ωB97M-V": 2301.5, "Hartree–Fock": 2301.8, "MP2": 2301.7, "CCSD(T)": 2300.5, "ZBL": 2297.2, "Kr–C": 2426.0, "Molière": 2424.2}, {"distance_Å": 0.35, "r²SCAN": 1553.5, "LDA": 1547.3, "PBE0": 1552.3, "ωB97M-V": 1554.1, "Hartree–Fock": 1554.7, "MP2": 1554.3, "CCSD(T)": 1553.3, "ZBL": 1585.6, "Kr–C": 1697.2, "Molière": 1744.2}, {"distance_Å": 0.4, "r²SCAN": 1062.8, "LDA": 1057.8, "PBE0": 1061.9, "ωB97M-V": 1063.3, "Hartree–Fock": 1063.4, "MP2": 1063.3, "CCSD(T)": 1062.3, "ZBL": 1129.7, "Kr–C": 1222.8, "Molière": 1297.6}, {"distance_Å": 0.45, "r²SCAN": 745.3, "LDA": 741.0, "PBE0": 744.6, "ωB97M-V": 745.7, "Hartree–Fock": 746.3, "MP2": 745.7, "CCSD(T)": 745.0, "ZBL": 825.7, "Kr–C": 901.7, "Molière": 989.7}, {"distance_Å": 0.5, "r²SCAN": 536.3, "LDA": 532.3, "PBE0": 535.8, "ωB97M-V": 536.8, "Hartree–Fock": 538.3, "MP2": 536.8, "CCSD(T)": 536.4, "ZBL": 616.3, "Kr–C": 677.7, "Molière": 769.3}, {"distance_Å": 0.6, "r²SCAN": 297.7, "LDA": 294.0, "PBE0": 297.4, "ωB97M-V": 298.1, "Hartree–Fock": 301.5, "MP2": 297.6, "CCSD(T)": 298.2, "ZBL": 361.2, "Kr–C": 400.9, "Molière": 483.8}, {"distance_Å": 0.7, "r²SCAN": 177.4, "LDA": 174.0, "PBE0": 177.3, "ωB97M-V": 177.9, "Hartree–Fock": 182.2, "MP2": 177.0, "CCSD(T)": 178.0, "ZBL": 222.8, "Kr–C": 248.9, "Molière": 315.6}, {"distance_Å": 0.8, "r²SCAN": 109.4, "LDA": 106.4, "PBE0": 109.4, "ωB97M-V": 109.9, "Hartree–Fock": 114.6, "MP2": 109.4, "CCSD(T)": 110.1, "ZBL": 142.8, "Kr–C": 160.4, "Molière": 211.1}, {"distance_Å": 0.9, "r²SCAN": 67.13, "LDA": 64.51, "PBE0": 67.31, "ωB97M-V": 67.66, "Hartree–Fock": 72.28, "MP2": 67.47, "CCSD(T)": 67.83, "ZBL": 94.32, "Kr–C": 106.5, "Molière": 143.6}, {"distance_Å": 1.0, "r²SCAN": 40.46, "LDA": 38.21, "PBE0": 40.69, "ωB97M-V": 40.94, "Hartree–Fock": 45.13, "MP2": 41.05, "CCSD(T)": 40.99, "ZBL": 63.76, "Kr–C": 72.41, "Molière": 99.03}, {"distance_Å": 1.1, "r²SCAN": 24.08, "LDA": 22.12, "PBE0": 24.31, "ωB97M-V": 24.49, "Hartree–Fock": 28.28, "MP2": 24.85, "CCSD(T)": 24.43, "ZBL": 43.96, "Kr–C": 50.15, "Molière": 69.0}, {"distance_Å": 1.2, "r²SCAN": 14.28, "LDA": 12.55, "PBE0": 14.51, "ωB97M-V": 14.62, "Hartree–Fock": 18.16, "MP2": 15.24, "CCSD(T)": 14.5, "ZBL": 30.83, "Kr–C": 35.25, "Molière": 48.48}, {"distance_Å": 1.3, "r²SCAN": 8.541, "LDA": 6.977, "PBE0": 8.778, "ωB97M-V": 8.817, "Hartree–Fock": 11.47, "MP2": 9.727, "CCSD(T)": 8.669, "ZBL": 21.94, "Kr–C": 25.08, "Molière": 34.31}, {"distance_Å": 1.4, "r²SCAN": 5.236, "LDA": 3.811, "PBE0": 5.422, "ωB97M-V": 5.465, "Hartree–Fock": 7.351, "MP2": 5.615, "CCSD(T)": 5.327, "ZBL": 15.83, "Kr–C": 18.01, "Molière": 24.42}, {"distance_Å": 1.5, "r²SCAN": 3.299, "LDA": 2.062, "PBE0": 3.413, "ωB97M-V": 3.488, "Hartree–Fock": 4.874, "MP2": 3.565, "CCSD(T)": 3.361, "ZBL": 11.57, "Kr–C": 13.04, "Molière": 17.47}, {"distance_Å": 1.6, "r²SCAN": 2.148, "LDA": 1.135, "PBE0": 2.211, "ωB97M-V": 2.298, "Hartree–Fock": 3.365, "MP2": 2.334, "CCSD(T)": 2.213, "ZBL": 8.547, "Kr–C": 9.505, "Molière": 12.56}, {"distance_Å": 1.8, "r²SCAN": 0.842, "LDA": 0.405, "PBE0": 1.006, "ωB97M-V": 1.009, "Hartree–Fock": 1.813, "MP2": 1.073, "CCSD(T)": 1.145, "ZBL": 4.817, "Kr–C": 5.126, "Molière": 6.561}, {"distance_Å": 2.0, "r²SCAN": 0.363, "LDA": 0.169, "PBE0": 0.489, "ωB97M-V": 0.486, "Hartree–Fock": 1.103, "MP2": 0.493, "CCSD(T)": 0.61, "ZBL": 2.817, "Kr–C": 2.809, "Molière": 3.471}, {"distance_Å": 2.2, "r²SCAN": 0.173, "LDA": 0.02, "PBE0": 0.264, "ωB97M-V": 0.267, "Hartree–Fock": 0.71, "MP2": 0.304, "CCSD(T)": 0.389, "ZBL": 1.701, "Kr–C": 1.557, "Molière": 1.855}, {"distance_Å": 2.4, "r²SCAN": 0.087, "LDA": -0.033, "PBE0": 0.145, "ωB97M-V": 0.166, "Hartree–Fock": 0.462, "MP2": 0.178, "CCSD(T)": 0.273, "ZBL": 1.054, "Kr–C": 0.871, "Molière": 0.999}, {"distance_Å": 2.6, "r²SCAN": 0.043, "LDA": -0.05, "PBE0": 0.079, "ωB97M-V": 0.112, "Hartree–Fock": 0.299, "MP2": 0.103, "CCSD(T)": 0.192, "ZBL": 0.667, "Kr–C": 0.491, "Molière": 0.542}], "closest_approach": {"about": "The turning point of a head-on collision with that energy in the centre-of-mass frame, by interpolating each method's energies.", "values": [{"energy_eV": 1, "distance_Å": {"r²SCAN": 1.762, "LDA": 1.623, "PBE0": 1.801, "ωB97M-V": 1.802, "Hartree–Fock": 2.043, "MP2": 1.818, "CCSD(T)": 1.841, "ZBL": 2.422, "Kr–C": 2.352, "Molière": 2.4}, "formulas'_errors_in_%_of_r²SCAN's_distance": {"ZBL": 37.5, "Kr–C": 33.5, "Molière": 36.2}, "of_the_methods_but_Hartree–Fock": {"spread_in_%_of_r²SCAN's_distance": 12.4, "against_ZBL": "all stop the atoms closer together"}}, {"energy_eV": 3, "distance_Å": {"r²SCAN": 1.522, "LDA": 1.439, "PBE0": 1.529, "ωB97M-V": 1.536, "Hartree–Fock": 1.634, "MP2": 1.54, "CCSD(T)": 1.526, "ZBL": 1.976, "Kr–C": 1.978, "Molière": 2.046}, "formulas'_errors_in_%_of_r²SCAN's_distance": {"ZBL": 29.8, "Kr–C": 30.0, "Molière": 34.5}, "of_the_methods_but_Hartree–Fock": {"spread_in_%_of_r²SCAN's_distance": 6.6, "against_ZBL": "all stop the atoms closer together"}}, {"energy_eV": 10, "distance_Å": {"r²SCAN": 1.269, "LDA": 1.239, "PBE0": 1.274, "ωB97M-V": 1.275, "Hartree–Fock": 1.33, "MP2": 1.294, "CCSD(T)": 1.272, "ZBL": 1.548, "Kr–C": 1.584, "Molière": 1.67}, "formulas'_errors_in_%_of_r²SCAN's_distance": {"ZBL": 22.0, "Kr–C": 24.8, "Molière": 31.6}, "of_the_methods_but_Hartree–Fock": {"spread_in_%_of_r²SCAN's_distance": 4.4, "against_ZBL": "all stop the atoms closer together"}}, {"energy_eV": 30, "distance_Å": {"r²SCAN": 1.058, "LDA": 1.045, "PBE0": 1.059, "ωB97M-V": 1.061, "Hartree–Fock": 1.087, "MP2": 1.062, "CCSD(T)": 1.06, "ZBL": 1.208, "Kr–C": 1.247, "Molière": 1.339}, "formulas'_errors_in_%_of_r²SCAN's_distance": {"ZBL": 14.2, "Kr–C": 17.9, "Molière": 26.6}, "of_the_methods_but_Hartree–Fock": {"spread_in_%_of_r²SCAN's_distance": 1.7, "against_ZBL": "all stop the atoms closer together"}}, {"energy_eV": 100, "distance_Å": {"r²SCAN": 0.819, "LDA": 0.813, "PBE0": 0.819, "ωB97M-V": 0.82, "Hartree–Fock": 0.83, "MP2": 0.819, "CCSD(T)": 0.82, "ZBL": 0.886, "Kr–C": 0.916, "Molière": 0.997}, "formulas'_errors_in_%_of_r²SCAN's_distance": {"ZBL": 8.2, "Kr–C": 11.9, "Molière": 21.8}, "of_the_methods_but_Hartree–Fock": {"spread_in_%_of_r²SCAN's_distance": 0.9, "against_ZBL": "all stop the atoms closer together"}}, {"energy_eV": 300, "distance_Å": {"r²SCAN": 0.599, "LDA": 0.596, "PBE0": 0.598, "ωB97M-V": 0.599, "Hartree–Fock": 0.601, "MP2": 0.599, "CCSD(T)": 0.599, "ZBL": 0.637, "Kr–C": 0.66, "Molière": 0.712}, "formulas'_errors_in_%_of_r²SCAN's_distance": {"ZBL": 6.5, "Kr–C": 10.2, "Molière": 19.0}, "of_the_methods_but_Hartree–Fock": {"spread_in_%_of_r²SCAN's_distance": 0.4, "against_ZBL": "all stop the atoms closer together"}}, {"energy_eV": 1000, "distance_Å": {"r²SCAN": 0.4084, "LDA": 0.4077, "PBE0": 0.4082, "ωB97M-V": 0.4084, "Hartree–Fock": 0.4084, "MP2": 0.4084, "CCSD(T)": 0.4083, "ZBL": 0.419, "Kr–C": 0.4326, "Molière": 0.448}, "formulas'_errors_in_%_of_r²SCAN's_distance": {"ZBL": 2.6, "Kr–C": 5.9, "Molière": 9.7}, "of_the_methods_but_Hartree–Fock": {"spread_in_%_of_r²SCAN's_distance": 0.2, "against_ZBL": "all stop the atoms closer together"}}, {"energy_eV": 3000, "distance_Å": {"r²SCAN": 0.2655, "LDA": 0.2652, "PBE0": 0.2655, "ωB97M-V": 0.2656, "Hartree–Fock": 0.2655, "MP2": 0.2655, "CCSD(T)": 0.2655, "ZBL": 0.2669, "Kr–C": 0.2725, "Molière": 0.2707}, "formulas'_errors_in_%_of_r²SCAN's_distance": {"ZBL": 0.5, "Kr–C": 2.6, "Molière": 2.0}, "of_the_methods_but_Hartree–Fock": {"spread_in_%_of_r²SCAN's_distance": 0.1, "against_ZBL": "all stop the atoms closer together"}}]}, "momentum_transfer_cross_section": {"about": "The classical scattering integral of 1 − cos θ over the impact area, at that energy in the centre-of-mass frame, by our own quadrature. A calculated curve counts only where it's positive, so the pair's attraction is left out. The nuclear stopping is the energy that the moving atom loses to one at rest, integrated over the impact area, and so is that area times half its loss in a head-on collision. It's for the elements' mean masses, and leaves out electronic stopping.", "values": [{"energy_eV": 100, "area_Å²": {"r²SCAN": 2.49, "LDA": 2.46, "PBE0": 2.5, "ωB97M-V": 2.5, "Hartree–Fock": 2.58, "MP2": 2.5, "CCSD(T)": 2.5, "ZBL": 3.0, "Kr–C": 3.22, "Molière": 3.79}, "formulas'_errors_in_%_of_r²SCAN's_area": {"ZBL": 20.5, "Kr–C": 29.1, "Molière": 52.1}, "nuclear_stopping": {"Ne on Ni": {"energy_in_the_laboratory_eV": 134, "eV_Å²": {"r²SCAN": 128.0, "ZBL": 154.0}}, "Ni on Ne": {"energy_in_the_laboratory_eV": 391, "eV_Å²": {"r²SCAN": 371.0, "ZBL": 447.0}}}}, {"energy_eV": 300, "area_Å²": {"r²SCAN": 1.42, "LDA": 1.41, "PBE0": 1.42, "ωB97M-V": 1.42, "Hartree–Fock": 1.44, "MP2": 1.42, "CCSD(T)": 1.42, "ZBL": 1.62, "Kr–C": 1.74, "Molière": 2.05}, "formulas'_errors_in_%_of_r²SCAN's_area": {"ZBL": 14.0, "Kr–C": 22.2, "Molière": 44.6}, "nuclear_stopping": {"Ne on Ni": {"energy_in_the_laboratory_eV": 403, "eV_Å²": {"r²SCAN": 218.0, "ZBL": 249.0}}, "Ni on Ne": {"energy_in_the_laboratory_eV": 1173, "eV_Å²": {"r²SCAN": 634.0, "ZBL": 723.0}}}}, {"energy_eV": 1000, "area_Å²": {"r²SCAN": 0.678, "LDA": 0.676, "PBE0": 0.678, "ωB97M-V": 0.679, "Hartree–Fock": 0.679, "MP2": 0.678, "CCSD(T)": 0.678, "ZBL": 0.738, "Kr–C": 0.79, "Molière": 0.886}, "formulas'_errors_in_%_of_r²SCAN's_area": {"ZBL": 8.8, "Kr–C": 16.5, "Molière": 30.6}, "nuclear_stopping": {"Ne on Ni": {"energy_in_the_laboratory_eV": 1344, "eV_Å²": {"r²SCAN": 347.0, "ZBL": 378.0}}, "Ni on Ne": {"energy_in_the_laboratory_eV": 3909, "eV_Å²": {"r²SCAN": 1010.0, "ZBL": 1100.0}}}}, {"energy_eV": 3000, "area_Å²": {"r²SCAN": 0.315, "LDA": 0.314, "PBE0": 0.315, "ωB97M-V": 0.315, "Hartree–Fock": 0.315, "MP2": 0.315, "CCSD(T)": 0.315, "ZBL": 0.321, "Kr–C": 0.338, "Molière": 0.349}, "formulas'_errors_in_%_of_r²SCAN's_area": {"ZBL": 1.7, "Kr–C": 7.4, "Molière": 10.7}, "nuclear_stopping": {"Ne on Ni": {"energy_in_the_laboratory_eV": 4031, "eV_Å²": {"r²SCAN": 484.0, "ZBL": 492.0}}, "Ni on Ne": {"energy_in_the_laboratory_eV": 11726, "eV_Å²": {"r²SCAN": 1410.0, "ZBL": 1430.0}}}}]}, "electronic_states": {"about": "In r²SCAN. The screening is the energy as a share of the bare nuclei's repulsion. The spin is the excess of electrons with one spin over those with the other, or 2S. Where S² is well over S(S + 1), the determinant mixes several spin states, and its spin needn't be the true ground state's. Other methods' spins are given where their lowest configuration's differs. A dipole is positive if the second atom's end is. The next configuration's energy is over the lowest's, and is given only where one that was run lies within 1 eV. It has to differ in its numbers of σ, π, δ or φ electrons, or of doubly filled orbitals.", "values": [{"distance_Å": 0.15, "screening": 0.355, "electrons": "18 σ, 16 π, 4 δ", "spin": 0, "S²": 0.0, "highest_filled_level_eV": -7.42, "dipole_D": -1.76, "starts_tried": 4}, {"distance_Å": 0.2, "screening": 0.269, "electrons": "18 σ, 16 π, 4 δ", "spin": 0, "S²": 0.0, "highest_filled_level_eV": -6.59, "dipole_D": -1.12, "starts_tried": 6}, {"distance_Å": 0.25, "screening": 0.211, "electrons": "18 σ, 16 π, 4 δ", "spin": 0, "S²": 0.0, "highest_filled_level_eV": -5.92, "dipole_D": -0.56, "starts_tried": 6}, {"distance_Å": 0.3, "screening": 0.171, "electrons": "18 σ, 16 π, 4 δ", "spin": 2, "S²": 2.01, "highest_filled_level_eV": -4.42, "dipole_D": 1.29, "starts_tried": 7}, {"distance_Å": 0.35, "screening": 0.135, "electrons": "18 σ, 16 π, 4 δ", "spin": 0, "S²": 0.0, "highest_filled_level_eV": -7.26, "dipole_D": 1.39, "starts_tried": 6}, {"distance_Å": 0.4, "screening": 0.105, "electrons": "18 σ, 16 π, 4 δ", "spin": 0, "S²": 0.0, "highest_filled_level_eV": -7.53, "dipole_D": 0.68, "starts_tried": 6}, {"distance_Å": 0.45, "screening": 0.0832, "electrons": "18 σ, 16 π, 4 δ", "spin": 0, "S²": 0.0, "highest_filled_level_eV": -7.73, "dipole_D": -0.01, "starts_tried": 5}, {"distance_Å": 0.5, "screening": 0.0665, "electrons": "18 σ, 16 π, 4 δ", "spin": 0, "S²": 0.0, "highest_filled_level_eV": -7.75, "dipole_D": -0.65, "starts_tried": 5}, {"distance_Å": 0.6, "screening": 0.0443, "electrons": "18 σ, 16 π, 4 δ", "spin": 0, "S²": 0.0, "highest_filled_level_eV": -6.63, "dipole_D": -1.77, "starts_tried": 5}, {"distance_Å": 0.7, "screening": 0.0308, "electrons": "18 σ, 16 π, 4 δ", "spin": 0, "S²": 0.0, "highest_filled_level_eV": -5.91, "dipole_D": -2.51, "starts_tried": 5}, {"distance_Å": 0.8, "screening": 0.0217, "electrons": "18 σ, 16 π, 4 δ", "spin": 0, "S²": 0.0, "highest_filled_level_eV": -5.59, "dipole_D": -2.71, "starts_tried": 5}, {"distance_Å": 0.9, "screening": 0.015, "electrons": "18 σ, 16 π, 4 δ", "spin": 0, "S²": 0.0, "highest_filled_level_eV": -5.31, "dipole_D": -2.46, "starts_tried": 5}, {"distance_Å": 1.0, "screening": 0.01, "electrons": "18 σ, 16 π, 4 δ", "spin": 0, "S²": 0.0, "highest_filled_level_eV": -4.83, "dipole_D": -2.1, "starts_tried": 5}, {"distance_Å": 1.1, "screening": 0.00657, "electrons": "18 σ, 16 π, 4 δ", "spin": 0, "S²": 0.0, "highest_filled_level_eV": -4.58, "dipole_D": -1.76, "starts_tried": 11}, {"distance_Å": 1.2, "screening": 0.00425, "electrons": "18 σ, 16 π, 4 δ", "spin": 0, "S²": 0.0, "highest_filled_level_eV": -4.37, "dipole_D": -1.5, "starts_tried": 12}, {"distance_Å": 1.3, "screening": 0.00275, "electrons": "18 σ, 16 π, 4 δ", "spin": 0, "S²": 0.0, "highest_filled_level_eV": -3.99, "dipole_D": -1.29, "spin_in_other_methods": {"Hartree–Fock": 2}, "starts_tried": 14}, {"distance_Å": 1.4, "screening": 0.00182, "electrons": "18 σ, 16 π, 4 δ", "spin": 0, "S²": 0.15, "highest_filled_level_eV": -3.62, "dipole_D": -1.33, "spin_in_other_methods": {"Hartree–Fock": 2}, "next_configuration_eV": 0.61, "starts_tried": 16}, {"distance_Å": 1.5, "screening": 0.00123, "electrons": "18 σ, 16 π, 4 δ", "spin": 0, "S²": 0.46, "highest_filled_level_eV": -3.43, "dipole_D": -1.59, "spin_in_other_methods": {"Hartree–Fock": 2}, "next_configuration_eV": 0.22, "starts_tried": 16}, {"distance_Å": 1.6, "screening": 0.000852, "electrons": "19 σ, 16 π, 3 δ", "spin": 2, "S²": 2.02, "highest_filled_level_eV": -4.45, "dipole_D": -2.58, "spin_in_other_methods": {"LDA": 0, "PBE0": 0, "ωB97M-V": 0, "MP2": 0, "CCSD(T)": 0}, "next_configuration_eV": 0.01, "starts_tried": 18}, {"distance_Å": 1.8, "screening": 0.000376, "electrons": "19 σ, 16 π, 3 δ", "spin": 2, "S²": 2.01, "highest_filled_level_eV": -4.62, "dipole_D": -2.11, "spin_in_other_methods": {"LDA": 0}, "next_configuration_eV": 0.23, "starts_tried": 17}, {"distance_Å": 2.0, "screening": 0.00018, "electrons": "19 σ, 16 π, 3 δ", "spin": 2, "S²": 2.01, "highest_filled_level_eV": -4.59, "dipole_D": -1.66, "next_configuration_eV": 0.19, "starts_tried": 18}, {"distance_Å": 2.2, "screening": 9.46e-05, "electrons": "19 σ, 16 π, 3 δ", "spin": 2, "S²": 2.01, "highest_filled_level_eV": -4.64, "dipole_D": -1.26, "next_configuration_eV": 0.12, "starts_tried": 21}, {"distance_Å": 2.4, "screening": 5.2e-05, "electrons": "19 σ, 16 π, 3 δ", "spin": 2, "S²": 2.01, "highest_filled_level_eV": -4.72, "dipole_D": -0.93, "next_configuration_eV": 0.08, "starts_tried": 24}, {"distance_Å": 2.6, "screening": 2.75e-05, "electrons": "19 σ, 16 π, 3 δ", "spin": 2, "S²": 2.01, "highest_filled_level_eV": -4.8, "dipole_D": -0.66, "next_configuration_eV": 0.05, "starts_tried": 25}]}, "convergence_with_the_basis": [{"distance_Å": 0.25, "r²SCAN_eV": {"double_zeta": 3449.7, "triple_zeta": 3403.1, "quadruple_zeta": 3401.2}, "triple_over_quadruple_in_%": 0.1}, {"distance_Å": 0.6, "r²SCAN_eV": {"double_zeta": 303.7, "triple_zeta": 297.7, "quadruple_zeta": 297.0}, "triple_over_quadruple_in_%": 0.2}, {"distance_Å": 1.1, "r²SCAN_eV": {"double_zeta": 24.32, "triple_zeta": 24.08, "quadruple_zeta": 24.07}, "triple_over_quadruple_in_%": 0.0}, {"distance_Å": 1.5, "r²SCAN_eV": {"double_zeta": 3.327, "triple_zeta": 3.299, "quadruple_zeta": 3.288}, "triple_over_quadruple_in_%": 0.3}], "against_VASP": {"about": "How close VASP's PAW files can come. These are other runs than those above: r²SCAN without spin and with Fermi smearing of 0.3 eV, for the pair and its atoms, so that both codes treat spin and occupations alike. The values are free energies. VASP had its PBE-made files, a cubic box of 11 Å and the stated cutoff. Its error is against PySCF with all electrons, and includes those of its frozen cores, its overlapping spheres, its cutoff and its box, and that of PySCF's basis. The box's reached 3.5% in tests with Cs, at 3 eV. VASP's error is given as a percentage only where the all-electron repulsion is over 3 eV. A null is a run that didn't converge or finish, as VASP's may not where its spheres overlap far.", "values": [{"distance_Å": 0.7, "all_electrons_eV": 177.1, "VASP_eV": {"Ne and Ni at 400 eV": 133.5, "Ne and Ni_pv at 400 eV": 202.2, "Ne_GW and Ni_sv_GW at 900 eV": 268.5}, "error_in_%": {"Ne and Ni at 400 eV": -24.6, "Ne and Ni_pv at 400 eV": 14.2, "Ne_GW and Ni_sv_GW at 900 eV": 51.6}}, {"distance_Å": 0.8, "all_electrons_eV": 109.1, "VASP_eV": {"Ne and Ni at 400 eV": 82.25, "Ne and Ni_pv at 400 eV": 115.0, "Ne_GW and Ni_sv_GW at 900 eV": 145.6}, "error_in_%": {"Ne and Ni at 400 eV": -24.6, "Ne and Ni_pv at 400 eV": 5.4, "Ne_GW and Ni_sv_GW at 900 eV": 33.5}}, {"distance_Å": 0.9, "all_electrons_eV": 66.84, "VASP_eV": {"Ne and Ni at 400 eV": 51.62, "Ne and Ni_pv at 400 eV": 67.19, "Ne_GW and Ni_sv_GW at 900 eV": 79.36}, "error_in_%": {"Ne and Ni at 400 eV": -22.8, "Ne and Ni_pv at 400 eV": 0.5, "Ne_GW and Ni_sv_GW at 900 eV": 18.7}}, {"distance_Å": 1.0, "all_electrons_eV": 40.17, "VASP_eV": {"Ne and Ni at 400 eV": 32.77, "Ne and Ni_pv at 400 eV": 40.24, "Ne_GW and Ni_sv_GW at 900 eV": 44.0}, "error_in_%": {"Ne and Ni at 400 eV": -18.4, "Ne and Ni_pv at 400 eV": 0.2, "Ne_GW and Ni_sv_GW at 900 eV": 9.5}}, {"distance_Å": 1.1, "all_electrons_eV": 23.78, "VASP_eV": {"Ne and Ni at 400 eV": 20.69, "Ne and Ni_pv at 400 eV": 24.14, "Ne_GW and Ni_sv_GW at 900 eV": 24.89}, "error_in_%": {"Ne and Ni at 400 eV": -13.0, "Ne and Ni_pv at 400 eV": 1.5, "Ne_GW and Ni_sv_GW at 900 eV": 4.7}}, {"distance_Å": 1.2, "all_electrons_eV": 13.97, "VASP_eV": {"Ne and Ni at 400 eV": 12.82, "Ne and Ni_pv at 400 eV": 14.34, "Ne_GW and Ni_sv_GW at 900 eV": 14.35}, "error_in_%": {"Ne and Ni at 400 eV": -8.2, "Ne and Ni_pv at 400 eV": 2.6, "Ne_GW and Ni_sv_GW at 900 eV": 2.7}}, {"distance_Å": 1.3, "all_electrons_eV": 8.202, "VASP_eV": {"Ne and Ni at 400 eV": 7.849, "Ne and Ni_pv at 400 eV": 8.461, "Ne_GW and Ni_sv_GW at 900 eV": 8.406}, "error_in_%": {"Ne and Ni at 400 eV": -4.3, "Ne and Ni_pv at 400 eV": 3.2, "Ne_GW and Ni_sv_GW at 900 eV": 2.5}}, {"distance_Å": 1.4, "all_electrons_eV": 4.85, "VASP_eV": {"Ne and Ni at 400 eV": 4.807, "Ne and Ni_pv at 400 eV": 4.993, "Ne_GW and Ni_sv_GW at 900 eV": 4.987}, "error_in_%": {"Ne and Ni at 400 eV": -0.9, "Ne and Ni_pv at 400 eV": 3.0, "Ne_GW and Ni_sv_GW at 900 eV": 2.8}}, {"distance_Å": 1.5, "all_electrons_eV": 2.914, "VASP_eV": {"Ne and Ni at 400 eV": 2.963, "Ne and Ni_pv at 400 eV": 3.0, "Ne_GW and Ni_sv_GW at 900 eV": 2.995}}, {"distance_Å": 1.6, "all_electrons_eV": 1.8, "VASP_eV": {"Ne and Ni at 400 eV": 1.862, "Ne and Ni_pv at 400 eV": 1.851, "Ne_GW and Ni_sv_GW at 900 eV": 1.839}}, {"distance_Å": 1.8, "all_electrons_eV": 0.771, "VASP_eV": {"Ne and Ni at 400 eV": 0.81, "Ne and Ni_pv at 400 eV": 0.788, "Ne_GW and Ni_sv_GW at 900 eV": 0.782}}, {"distance_Å": 2.0, "all_electrons_eV": 0.382, "VASP_eV": {"Ne and Ni at 400 eV": 0.405, "Ne and Ni_pv at 400 eV": 0.396, "Ne_GW and Ni_sv_GW at 900 eV": 0.391}}]}, "notes_on_the_results": {"doubts": ["The free Ni atom was run several times, for different pairs, and ended in determinants within 0.001 eV of each other, which differ in how its open shell is filled. Their highest filled levels run from -5.02 to -4.99 eV, so that level is unsure by 0.6%.", "At 2 Å a coupled-cluster amplitude is over 0.25, so one determinant describes the pair poorly, and MP2 and CCSD(T) are less sure there."]}, "run_times": ["a free atom's levels in PySCF, in r²SCAN and then Hartree–Fock, to choose its frozen core, 2 runs (1 atoms): 2 to 14 s each on 16 vCPUs (AMD EPYC).", "all-electron runs of a free atom in PySCF: a search of its configurations in r²SCAN, and then LDA, PBE0, ωB97M-V, Hartree–Fock, MP2 and CCSD(T), 2 runs (1 atoms): 5 to 130 s each on 16 vCPUs (AMD EPYC).", "all-electron runs of the pair at each distance in PySCF: a search of its configurations in r²SCAN, and then LDA, PBE0, ωB97M-V, Hartree–Fock, MP2 and CCSD(T) (2 atoms): 4,383 s on 16 vCPUs (AMD EPYC).", "a search of the pair's configurations, in all-electron Hartree–Fock in PySCF (2 atoms): 316 s on 16 vCPUs (AMD EPYC).", "all-electron runs of a free atom in PySCF, from each high-spin filling of its s and d orbitals: r²SCAN, LDA, PBE0, ωB97M-V, Hartree–Fock, MP2 and CCSD(T) (1 atoms): 251 s on 16 vCPUs (AMD EPYC).", "all-electron r²SCAN single points without spin in PySCF, of the pair and its atoms (2 atoms): 65 s on 16 vCPUs (AMD EPYC)."]}